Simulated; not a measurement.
{"formula": "Zr2Ni2Zn", "space_group": "Immm", "property": "Bader charges", "method": {"name": "r²SCAN, with Bader's analysis of the density", "program": "our DFT code", "known_error": "In our tests on over 100 crystals, our DFT code's and VASP's mean charges of an element differed by 0.01 e in the median, and by about 0.3 e at most, in perchlorates, where our DFT code's match a calculation with all the electrons."}, "notes": ["A Bader charge is not an oxidation state: in a salt it's usually smaller, and in an alloy it also counts how the atoms share the space.", "Our own script averages the atoms' charges, and gives any maximum of the density on a bond between two like atoms of a non-metal or metalloid to those atoms.", "Electrons between the atoms, as in an electride, count as an atom's unless the density has a maximum there."], "caution": "The crystal's structure or ground state is in some doubt; see the notes after the results.", "values": {"mean_charges_e": {"Zr": 1.39, "Ni": -1.19, "Zn": -0.4}, "mean_basin_volumes_Å3": {"Zr": 15.1, "Ni": 16.8, "Zn": 15.5}}, "structure": {"cell": {"a": 4.029, "b": 5.166, "c": 7.61}, "sites": [["Zr", "4i", 0, 0, 0.2966], ["Ni", "4g", 0, 0.27, 0], ["Zn", "2b", 0, 0.5, 0.5]], "relaxed_in": "r²SCAN", "starting_structure": "a calculated one from the Alexandria database"}, "ground_state": {"method": "r²SCAN", "program": "our DFT code", "energy_above_hull_meV_per_atom": 28, "magnetic_order": "none"}, "notes_on_the_results": {"notes": ["The remaining notes are on the crystal's structure and ground state.", "Another structure of this formula, one from OQMD in space group P4/mbm, lies 18 meV per atom below the crystal."]}, "run_times": {"this_property": ["Our DFT code, r²SCAN single point with Bader charges (5 atoms, 1,152 k-points): 42 s on 4 vCPUs (Intel Xeon)."]}}